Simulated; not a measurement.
{"formula": "Ta6VPt", "space_group": "Pm-3", "property": "orbital make-up of the electronic states", "method": {"name": "r²SCAN, with Löwdin's projections of the states", "program": "our DFT code", "known_error": "In our tests on 61 crystals, our DFT code and VASP agreed within 0.05 eV on a centre and 1 point on a share nine times in ten, but another choice of orbitals often changes a share by 10 to 60% of itself, and typically moves a centre by 0.1 eV, or by 0.3 for an early metal's d and 0.7 for a metal's p."}, "notes": ["Our DFT code projects the states on free atoms' orbitals, made orthogonal by Löwdin's method, and our own script averages over energy, so counts and shares are approximate.", "A shell's centre is the mean energy of the middle 80% of its filled states, over all its element's atoms, and its marks are the means around their 10% and 90% points. Its count includes its share of the bonds, so a formally empty shell has one too.", "Energies are from the Fermi level, and states are counted down to −12 eV, or −17 for Ta 5d and V 3d. A shell may have gaps between its marks, so its centre is a mean and needn't be a level. Weight in a distant band can pull a mark far out, and the centre too.", "Densities of states are of both spins, and are converged to about 5%, except beside narrow peaks and in dips. Those at the Fermi level are averaged over about 0.1 eV, so beside a steep edge they take in its tail.", "The rest of the states lies in shells that aren't named, such as most elements' outer s, or in no orbital, as between the atoms. Most metals' empty p shells aren't projected on, so their neighbours' counts and shares take in part of that weight.", "These states are calculated without spin–orbit coupling, which would split Pt 5d and Ta 5d.", "The remaining notes are on the crystal's structure and ground state.", "r²SCAN can give a metal moments that are too large, or that the real one lacks, and can choose the wrong order."], "caution": "The crystal's structure or ground state is in some doubt; see the notes after the results.", "values": {"filled_shells": {"Ta 5d": {"electrons_per_atom": 4.0, "centre_eV": -2.12, "lower_mark_eV": -4.8, "upper_mark_eV": -0.6}, "V 3d": {"electrons_per_atom": 3.8, "centre_eV": -1.35, "lower_mark_eV": -3.0, "upper_mark_eV": -0.2}, "Pt 5d": {"electrons_per_atom": 8.7, "centre_eV": -4.51, "lower_mark_eV": -5.4, "upper_mark_eV": -2.5}}, "states_at_the_fermi_level_per_eV_per_atom": 0.82, "mean_states_per_eV_per_atom_in_ranges_from_the_fermi_level": {"−1.5 to 0 eV": 1.06, "−0.3 to 0 eV": 0.93, "0 to 0.3 eV": 0.85, "0 to 1.5 eV": 0.74}, "shares_at_the_fermi_level_percent": {"Ta 5d": 64, "V 3d": 21, "Pt 5d": 4, "the rest": 11}, "states_at_the_fermi_level_per_eV_per_atom_of_its_element": {"Ta 5d": 0.7, "V 3d": 1.38, "Pt 5d": 0.25}}, "structure": {"cell": {"a": 5.163}, "sites": [["Ta", "6f", 0.2486, 0, 0.5], ["V", "1a", 0, 0, 0], ["Pt", "1b", 0.5, 0.5, 0.5]], "relaxed_in": "r²SCAN", "starting_structure": "a calculated one from the Alexandria database"}, "ground_state": {"method": "r²SCAN", "program": "our DFT code", "energy_above_hull_meV_per_atom": 16, "magnetic_order": "antiferromagnetic", "kind_of_order_is_decided_in_this_method": false}, "notes_on_the_results": {"notes": ["Within 1.5 eV of the Fermi level the density of states, per eV and atom and averaged over about 0.1 eV, is highest (1.52) at −1.45 eV. It stays above half of that from −2.78 to −0.73 eV, which reaches beyond those 1.5 eV. Within 1.5 eV of the Fermi level it is lowest (0.60) at the upper end of that range.", "The remaining notes are on the crystal's structure and ground state.", "The magnetic order is undecided, since the lowest states are too close to rank with confidence."]}, "run_times": {"this_property": ["Our DFT code, r²SCAN single point with density of states (16 atoms, 196 k-points, 1,183-point k-mesh for the density of states, spin-polarised): 67 s on 16 vCPUs (AMD EPYC)."]}}